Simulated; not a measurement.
{"formula": "ZnAl2O4", "space_group": "Fd-3m", "property": "the elastic constants, and the bulk, shear and Young's moduli", "method": {"name": "small strains, starting from the crystal as relaxed in SCAN", "program": "VASP 6.6.1", "run_in": "SCAN", "as_run": ["VASP strained the relaxed crystal, in SCAN."], "in_general": "The cell is strained slightly along each independent direction, its atoms are relaxed, and the elastic constants are read from the stresses, in the ground state's own method and magnetic order. The moduli are Hill's means for a dense polycrystal at 0 K. They say how a perfect crystal gives at first, and nothing of when it yields or breaks. Our DFT code, VASP or ABINIT gives the forces and stresses, and our own scripts fit the constants to them. Outside our DFT code they also relax the atoms, and they correct VASP's stress for its cutoff."}, "notes": ["VASP strained the relaxed crystal, in SCAN."], "values": {"bulk_modulus_in_GPa": 216, "shear_modulus_in_GPa": 112, "Young's_modulus_in_GPa": 286}, "structure": {"origin_choice": 2, "cell": {"a": 8.063}, "sites": [["Zn", "8a", 0.125, 0.125, 0.125], ["Al", "16d", 0.5, 0.5, 0.5], ["O", "32e", 0.2642, 0.2642, 0.2642]], "relaxed_in": "SCAN", "starting_structure": "a measured one from the Crystallography Open Database"}, "notes_on_the_results": {"notes": ["Elastic constants in GPa (atoms relaxed under strains of about 1%): C₁₁ = 312, C₁₂ = 168, C₄₄ = 150.", "A polycrystal, by Hill's mean: bulk modulus 216 GPa, shear modulus 112 GPa, Young's modulus 286 GPa, Poisson's ratio 0.28."]}, "run_times": {"this_calculation": ["The learned potential PET-OMat, finite-difference Hessian to precondition DFT's relaxation, 3 runs (14 atoms): 8 to 10 s each on 4 vCPUs (AMD EPYC), summing to 28 s.", "VASP, SCAN relaxation in a fixed cell for the elastic constants, 3 runs (14 atoms, 5×5×5 k-mesh): from 1.9 min (2 steps) to 12 min (8 steps) on 16 vCPUs, summing to 19 min.", "Together these used 5.0 vCPU-hours."]}}